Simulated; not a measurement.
{"formula": "Tb2ZrS5", "space_group": "Pnma", "property": "orbital make-up of the electronic states", "method": {"name": "r²SCAN, with Löwdin's projections of the states", "program": "our DFT code", "known_error": "In our tests on 61 crystals, our DFT code and VASP agreed within 0.05 eV on a centre and 1 point on a share nine times in ten, but another choice of orbitals often changes a share by 10 to 60% of itself, and typically moves a centre by 0.1 eV, or by 0.3 for an early metal's d and 0.7 for a metal's p."}, "notes": ["Our DFT code projects the states on free atoms' orbitals, made orthogonal by Löwdin's method, and our own script averages over energy, so counts and shares are approximate.", "A shell's centre is the mean energy of the middle 80% of its filled states, over all its element's atoms, and its marks are the means around their 10% and 90% points. Its count includes its share of the bonds, so a formally empty shell has one too.", "Energies are from the valence-band top, and states are counted down to −17 eV. A shell may have gaps between its marks, so its centre is a mean and needn't be a level. Weight in a distant band can pull a mark far out, and the centre too.", "The shares of the highest filled and the lowest empty state are means over any states that are degenerate with them. Those within 0.3 eV can differ, since a flatter band nearby can outweigh that state.", "The rest of the states lies in shells that aren't named, such as most elements' outer s, or in no orbital, as between the atoms. Most metals' empty p shells aren't projected on, so their neighbours' counts and shares take in part of that weight.", "The d shell of Tb is wide enough to take in part of the neighbours' states, so its weight in the filled states can be too high.", "The remaining notes are on the crystal's structure and ground state.", "Tb is calculated as trivalent, with its 4f electrons held in the core, so their moment and levels are left out. Its PAW file is pslibrary's, regenerated with an added f projector that was set by agreement with VASP.", "The gap in r²SCAN is typically 20 to 30% too narrow, by our tests."], "values": {"filled_shells": {"Tb 5d": {"electrons_per_atom": 1.8, "centre_eV": null, "lower_mark_eV": null, "upper_mark_eV": -1.2}, "Zr 4d": {"electrons_per_atom": 2.6, "centre_eV": null, "lower_mark_eV": null, "upper_mark_eV": -1.1}, "S 3p": {"electrons_per_atom": 4.7, "centre_eV": -2.55, "lower_mark_eV": -4.4, "upper_mark_eV": -0.8}}, "shares_within_0.3_eV_of_the_valence_band_top_percent": {"S 3p": 90, "Zr 4d": 4, "Tb 5d": 3, "the rest": 3}, "shares_within_0.3_eV_of_the_conduction_band_bottom_percent": {"Tb 5d": 57, "Zr 4d": 22, "S 3p": 11, "the rest": 11}, "shares_of_the_highest_filled_state_percent": {"S 3p": 95, "Tb 5d": 2, "Zr 4d": 1, "the rest": 2}, "shares_of_the_lowest_empty_state_percent": {"Tb 5d": 69, "Zr 4d": 10, "S 3p": 10, "the rest": 10}}, "structure": {"cell": {"a": 11.595, "b": 7.769, "c": 7.273}, "sites": [["Tb", "8d", 0.1787, 0.0024, 0.0218], ["Zr", "4c", 0.4938, 0.25, 0.0773], ["S", "4c", 0.208, 0.25, 0.3095], ["S", "4c", 0.318, 0.25, 0.8316], ["S", "4c", 0.4969, 0.25, 0.4488], ["S", "8d", 0.0941, 0.0366, 0.6604]], "relaxed_in": "r²SCAN", "starting_structure": "a calculated one from the Materials Project"}, "ground_state": {"method": "r²SCAN", "program": "our DFT code", "energy_above_hull_meV_per_atom": 0, "magnetic_order_without_4f_moments": "none"}, "notes_on_the_results": {"notes": ["Part of Tb 5d lies far down, among the s bands, which pull its lower mark down to −12.1 eV, and can pull its centre too, which comes out at −3.93 eV, so neither is given as a value.", "Part of Zr 4d lies far down, among the s bands, which pull its lower mark down to −10.0 eV, and can pull its centre too, which comes out at −3.39 eV, so neither is given as a value."]}, "run_times": {"this_property": ["Our DFT code, r²SCAN single point with density of states (32 atoms, 48 k-points, 280-point k-mesh for the density of states): 92 s on 16 vCPUs (AMD EPYC)."]}}